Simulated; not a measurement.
{"material": "amorphous GeO₂", "defect": "Zn in place of Ge", "method": "These results are calculated by density functional theory, in the hybrid HSE06 unless a key names another functional. The film is modelled by 6 periodic cells, with no surface, which were chosen from 11 for a low energy and a wide gap. First the learned potential PET-MAD-S 1.6 quenched them from the melt at about 60 K/ps, with springs to keep hot anions from pairing. r²SCAN then aged each by keeping whichever of over 100 local disturbances lowered it, and r²SCAN+rVV10 relaxed it to zero stress. Plain r²SCAN then relaxed its atoms once more. Each site is a random Ge atom of a cell. The film only relaxes about the defect, and isn't melted or annealed with it, so an impurity that was there during growth may be bonded otherwise. Our plane-wave PAW DFT code relaxed each charge at fixed volume and spin, first in r²SCAN (500 eV) from distorted starts and from the neighbouring charges' structures, and then in HSE06 (450 eV) from the best of those, at the k-point (¼, ¼, ¼), with Γ too for the band edges. Spin–orbit coupling and zero-point motion are left out. Charged cells have Kumagai and Oba's correction, and vertical levels that of Gake et al., both in our own code, with the film's dielectric constants from perturbation theory in r²SCAN, at Γ in one to three of its cells.", "known_error": "In our tests, mostly on vacancies, H and main-group guests in oxides and nitrides, a site's thermodynamic level in HSE06 moved by 0.05 eV in VASP at the same structures (root mean square), by 0.2 in a cell four times as large, and by 0.2 with 60% more starts, which moved a mean of six sites by 0.1. Most hardly moved, and a few by 1 eV or more. Those starts moved HSE06's vertical levels by 0.4 eV, and formation energies in both HSE06 and r²SCAN by 0.2, apart from two sites in Si₃N₄. Where we compared them, HSE06's gaps of such cells lay from about 1.5 eV under measured ones (SiO₂ and AlN) to about 1 over (Nb₂O₅), so whether a level near an edge is in a real film's gap isn't settled.", "check_against_measurements": "In HSE06, eleven vertical levels in amorphous oxides were 0.9 eV from measured absorption, photoemission and detrapping energies (root mean square), which misses our bar of 0.6, though an absorption also has the attraction that these leave out. The error in a change was 1.2 eV, against 2.1 for predicting none. HSE06's thermodynamic levels in two silicate glasses failed against redox potentials in melts: under 80% of pairs were in order, and changes were worse than predicting none. A melt compensates each charge and these cells don't, and the errors follow the defect's charge, by about 1 eV for each unit.", "definitions": "A level is the Fermi level at which two relaxed charges are equal in energy, whatever barrier lies between them. A vertical level keeps the atoms of its first charge, and has no attraction between electron and hole. Each method's edges are its own highest filled and lowest empty levels of the same cell with nothing added. They can be tail states, and they and the film's own traps can lie on the miscoordinated atoms that a fast quench leaves. U is the level at which a charge gains an electron less that at which it loses one. It is given only at sites where every carrier is on or beside the defect, and the spin on the Zn changes in both steps with no bond between anions made or broken, so its mean needn't be the difference of the mean levels. A carrier counts as spread if under about half of it lies in a sphere of 15 atoms' volume. So small a cell can't hold a shallow, hydrogen-like state. A state with no unpaired electron is spin-restricted. Each method has its own state of each charge, which is the lowest that it found, except that one with a spread carrier has to be 0.7 eV lower to count, and one with a carrier trapped elsewhere 0.5 eV. Charges that weren't tried can be lower, as the film itself can trap further carriers. A bond is any contact within 0.45 Å of the covalent radii's sum that no third atom bridges at over 80°. Formation energies have the Fermi level at the method's own valence edge, and exchange atoms with hcp Zn and Ge. They leave out what the glass itself gained, where undoing the defect shows a gain. If the Zn held all the change, its formal valence would be the charge plus 4. An atom's spin or share is that in its Voronoi cell.", "charges_tried": ["0", "−1", "−2"], "site": "6 of 6", "place_angstrom": [9.28, 11.52, 6.87], "bonds_of_the_Ge_that_was_there_in_r2scan": "O at 1.73, O at 1.74, O at 1.74, O at 1.77 Å", "the_host_cells_atoms_by_number_of_bonds_in_r2scan": {"Ge": {"4": 36}, "O": {"2": 72}}, "structure_before_relaxing_made_from_the_r2scan_host": {"lattice_angstrom": [[12.216, -0.336, -0.375], [-0.352, 12.298, 0.174], [-0.378, 0.186, 11.481]], "positions_angstrom": {"Ge1": [4.86, 0.44, 0.19], "Ge2": [6.83, 8.52, 10.1], "Ge3": [-0.54, 3.35, 10.43], "Ge4": [0.73, 9.36, 10.86], "Ge5": [4.32, 2.21, 8.97], "Ge6": [9.07, 8.0, 1.31], "Ge7": [1.39, 0.42, 5.83], "Ge8": [5.92, 10.61, 8.27], "Ge9": [1.84, 3.31, 5.37], "Ge10": [2.24, 6.26, 4.77], "Ge11": [1.4, 2.48, 8.1], "Ge12": [11.34, 9.26, 7.46], "Ge13": [0.03, 0.58, 3.05], "Ge14": [2.13, 7.08, 8.0], "Ge15": [7.05, 9.04, 5.98], "Ge16": [1.27, 8.75, 3.51], "Ge17": [6.58, 1.39, 7.22], "Ge18": [6.08, 2.75, 1.65], "Ge19": [10.29, 5.98, 3.48], "Ge20": [3.29, 4.46, 1.14], "Ge21": [4.14, 5.23, 9.86], "Ge22": [1.81, 9.72, 6.42], "Ge23": [4.03, 10.02, 10.54], "Ge24": [-0.35, 6.58, 10.3], "Ge25": [3.63, 7.49, 2.4], "Ge26": [1.88, 1.79, 1.03], "Ge27": [6.91, 4.95, 11.27], "Ge28": [7.38, 5.02, 2.96], "Ge29": [11.21, 3.07, 3.67], "Ge30": [9.01, 1.97, 5.55], "Ge31": [6.43, 7.96, 3.19], "Ge32": [9.42, 6.96, 6.29], "Ge33": [11.46, 10.01, 1.29], "Ge34": [9.22, 1.82, 8.48], "Ge35": [8.71, 6.24, 9.04], "O36": [11.63, 1.87, 2.5], "O37": [2.03, 3.4, 1.7], "O38": [2.29, 3.55, 7.04], "O39": [2.88, 4.55, 10.86], "O40": [0.54, 10.41, 0.48], "O41": [0.18, 3.42, 8.85], "O42": [-0.02, 9.72, 9.33], "O43": [9.75, 2.62, 7.01], "O44": [10.88, 11.55, 1.84], "O45": [1.59, 0.6, 2.27], "O46": [3.52, 6.52, 8.88], "O47": [2.37, 8.69, 2.14], "O48": [0.56, 1.89, -0.12], "O49": [5.15, 1.23, 10.16], "O50": [9.58, 0.33, 5.34], "O51": [1.99, 6.26, 6.47], "O52": [7.41, 7.42, 8.84], "O53": [8.11, 7.6, -0.08], "O54": [2.33, 1.67, 4.97], "O55": [-0.35, 4.98, 11.04], "O56": [7.47, 2.04, 8.59], "O57": [10.27, 6.95, 2.03], "O58": [6.99, 3.31, 3.04], "O59": [6.51, 3.29, 11.62], "O60": [4.78, 3.91, 1.82], "O61": [9.41, 0.08, 8.22], "O62": [2.63, 1.84, 9.15], "O63": [5.15, 8.23, 2.01], "O64": [6.4, 11.95, 7.29], "O65": [4.89, 1.72, 7.39], "O66": [8.73, 5.37, 3.98], "O67": [9.08, 5.65, 7.42], "O68": [2.01, 11.43, 6.69], "O69": [8.31, 10.18, 6.35], "O70": [6.22, 6.23, 3.46], "O71": [10.04, 9.28, 0.63], "O72": [10.02, 8.15, 7.45], "O73": [4.78, 3.89, 8.95], "O74": [5.81, 9.23, 7.19], "O75": [5.75, 1.04, 1.59], "O76": [2.24, 9.49, 4.76], "O77": [9.56, 2.81, 4.15], "O78": [-0.15, 12.2, 4.83], "O79": [3.34, 1.26, 0.28], "O80": [10.88, 10.87, 7.05], "O81": [10.2, 6.75, 9.81], "O82": [3.65, 7.04, 4.11], "O83": [11.3, 4.65, 2.97], "O84": [0.3, 7.75, 11.42], "O85": [0.6, 6.76, 8.8], "O86": [2.43, 4.57, 4.33], "O87": [7.99, 8.47, 2.6], "O88": [8.1, 4.91, 10.01], "O89": [4.17, 11.19, 11.86], "O90": [10.01, 2.49, 9.87], "O91": [5.13, 8.65, 10.6], "O92": [2.62, 8.74, 7.64], "O93": [0.89, 7.09, 3.99], "O94": [7.26, 2.0, 5.72], "O95": [0.08, 3.34, 5.4], "O96": [2.45, 9.33, 10.61], "O97": [4.36, 10.87, 9.03], "O98": [10.63, 6.73, 5.05], "O99": [-0.19, 9.58, 3.14], "O100": [7.88, 5.41, 1.32], "O101": [7.87, 7.52, 5.71], "O102": [6.14, 9.1, 4.48], "O103": [7.12, 10.16, 9.5], "O104": [0.17, 9.12, 6.52], "O105": [5.48, 5.87, 10.8], "O106": [0.64, 1.18, 7.22], "O107": [3.06, 6.14, 1.46], "Zn108": [9.28, 11.52, 6.87]}}, "gap_in_hse06_ev": 5.16, "gap_in_r2scan_ev": 3.88, "levels": [{"charges": "0/−1", "above_valence_edge_in_hse06_ev": 3.27, "below_conduction_edge_in_hse06_ev": 1.89, "above_valence_edge_in_r2scan_ev": 1.96, "notes_on_hse06": ["Here the spin changes on the atoms beside the Zn, and hardly on the Zn itself."]}, {"charges": "−1/−2", "above_valence_edge_in_hse06_ev": 2.9, "below_conduction_edge_in_hse06_ev": 2.25, "above_valence_edge_in_r2scan_ev": 2.12, "notes_on_hse06": ["Here the spin changes on the atoms beside the Zn, and hardly on the Zn itself."]}, {"charges": "0/−2", "above_valence_edge_in_hse06_ev": 3.09, "below_conduction_edge_in_hse06_ev": 2.07, "above_valence_edge_in_r2scan_ev": 2.04}], "vertical_levels": [{"from_charge": "−1", "to_charge": "−2", "above_valence_edge_in_hse06_ev": 4.85, "below_conduction_edge_in_hse06_ev": 0.31}, {"from_charge": "−2", "to_charge": "−1", "above_valence_edge_in_hse06_ev": 1.54, "below_conduction_edge_in_hse06_ev": 3.62}], "states_in_hse06": [{"charge": "0", "unpaired_electrons": 0, "carriers": "on or beside the defect", "lowest_of_the_charges_tried_at_fermi_levels": "below 3.09 eV", "formation_energy_in_r2scan_ev": 3.95, "bonds_of_the_added_Zn": "O at 1.81, O at 1.91, O at 2.05, O at 2.27 Å", "new_bonds_between_anions": ["O50–O61 at 1.44 Å"], "unpaired_electrons_tried_in_either_method": [0, 2], "starts": {"HSE06": 2, "r²SCAN": 23}, "largest_force_ev_per_angstrom": 0.027, "relaxed_positions_of_atoms_that_moved_over_0.15_angstrom": {"Ge3": [-0.42, 3.47, 10.59], "Ge4": [0.73, 9.52, 10.85], "Ge7": [0.79, 0.18, 6.13], "Ge8": [6.1, 10.63, 8.22], "Ge9": [1.59, 3.11, 5.45], "Ge10": [2.13, 6.07, 4.75], "Ge12": [11.43, 9.38, 7.43], "Ge13": [-0.13, 0.67, 3.11], "Ge15": [7.05, 9.35, 5.51], "Ge17": [6.68, 1.41, 7.39], "Ge20": [3.41, 4.36, 1.02], "Ge21": [4.25, 5.18, 9.75], "Ge25": [3.48, 7.29, 2.32], "Ge26": [1.93, 1.57, 1.08], "Ge30": [8.98, 2.38, 5.86], "Ge31": [6.27, 7.87, 3.05], "Ge32": [9.35, 7.29, 6.22], "Ge34": [9.27, 2.3, 8.61], "O37": [2.42, 3.12, 1.7], "O38": [2.24, 3.41, 7.04], "O39": [3.01, 4.45, 10.76], "O41": [0.25, 3.51, 9.0], "O42": [-0.18, 9.9, 9.4], "O43": [9.51, 3.35, 7.21], "O45": [1.47, 0.57, 2.43], "O47": [2.28, 8.55, 2.15], "O49": [5.09, 1.39, 10.32], "O50": [9.74, 0.82, 6.46], "O54": [1.76, 1.42, 5.12], "O55": [-0.23, 5.12, 11.14], "O56": [7.54, 2.11, 8.77], "O59": [6.77, 3.22, 11.62], "O60": [5.02, 4.04, 1.58], "O61": [9.87, 0.74, 7.89], "O63": [5.0, 7.96, 1.84], "O64": [6.76, 12.04, 7.48], "O65": [4.96, 1.52, 7.51], "O67": [9.1, 5.96, 7.32], "O68": [1.75, 11.35, 6.64], "O69": [8.09, 10.63, 5.1], "O72": [9.87, 8.64, 7.25], "O73": [4.8, 3.85, 8.79], "O74": [6.06, 9.46, 6.96], "O75": [5.61, 1.1, 1.61], "O77": [9.51, 2.56, 4.25], "O78": [-0.78, 12.39, 4.92], "O79": [3.12, 0.59, 0.32], "O80": [11.26, 10.95, 6.69], "O81": [10.31, 6.82, 9.64], "O82": [3.55, 6.76, 4.0], "O84": [0.35, 7.9, 11.37], "O86": [2.17, 4.36, 4.36], "O87": [7.81, 8.47, 2.47], "O88": [8.25, 4.97, 9.97], "O89": [4.46, 11.14, 11.77], "O90": [10.09, 2.71, 10.06], "O92": [2.76, 8.69, 7.58], "O94": [7.26, 2.16, 5.92], "O95": [-0.15, 3.4, 5.55], "O96": [2.43, 9.61, 10.51], "O97": [4.51, 10.86, 8.94], "O98": [10.55, 6.92, 5.0], "O101": [7.87, 7.79, 5.5], "O102": [5.84, 9.0, 4.28], "O104": [0.27, 8.86, 6.72], "O105": [5.61, 5.76, 10.68], "O106": [0.47, 1.17, 7.54], "O107": [2.9, 5.96, 1.37], "Zn108": [9.66, 11.29, 5.72]}}, {"charge": "−1", "unpaired_electrons": 1, "carriers": "on or beside the defect", "formation_energy_in_r2scan_ev": 5.91, "correction_included_in_hse06_ev": 0.29, "bonds_of_the_added_Zn": "O at 1.83, O at 1.95, O at 1.96, O at 2.10 Å", "atoms_with_most_spin": [{"atom": "O50", "spin": 0.53, "from_the_added_atom_angstrom": 1.9, "bonds": "Ge at 1.75, Zn at 1.95 Å"}, {"atom": "O61", "spin": 0.47, "from_the_added_atom_angstrom": 2.0, "bonds": "Ge at 1.75, Zn at 1.96 Å"}], "other_minima": [{"uncorrected_energy_over_this_in_hse06_ev": 0.17, "unpaired_electrons": 1}], "unpaired_electrons_tried_in_either_method": [1], "starts": {"HSE06": 3, "r²SCAN": 13}, "largest_force_ev_per_angstrom": 0.031, "relaxed_positions_of_atoms_that_moved_over_0.15_angstrom": {"Ge3": [-0.29, 3.45, 10.33], "Ge4": [0.65, 9.46, 10.96], "Ge5": [4.41, 2.09, 8.86], "Ge6": [9.0, 8.3, 1.5], "Ge7": [0.39, -0.18, 6.4], "Ge9": [1.62, 3.22, 5.12], "Ge11": [1.51, 2.41, 7.94], "Ge13": [0.45, 0.82, 3.35], "Ge15": [6.94, 9.06, 5.84], "Ge17": [6.8, 1.37, 7.23], "Ge19": [10.16, 6.08, 3.52], "Ge22": [1.75, 9.63, 6.55], "Ge29": [11.17, 3.2, 3.55], "Ge30": [9.15, 2.13, 5.49], "Ge31": [6.25, 7.92, 3.18], "Ge32": [9.26, 7.05, 6.33], "Ge33": [11.47, 10.27, 1.51], "Ge34": [9.4, 2.15, 8.32], "O36": [11.83, 2.01, 2.5], "O38": [2.38, 3.24, 6.69], "O41": [0.59, 3.58, 8.83], "O42": [-0.25, 9.72, 9.49], "O43": [9.67, 3.09, 6.86], "O44": [11.15, 11.84, 2.07], "O45": [1.75, 0.52, 2.15], "O50": [10.04, 0.62, 5.62], "O52": [7.43, 7.42, 9.03], "O53": [8.11, 7.8, 0.09], "O54": [1.73, 1.66, 4.45], "O55": [-0.14, 5.04, 11.05], "O56": [7.65, 2.17, 8.54], "O57": [10.11, 7.13, 2.14], "O61": [9.79, 0.48, 7.96], "O62": [2.74, 1.64, 8.89], "O63": [5.01, 8.14, 1.95], "O64": [6.72, 11.94, 7.5], "O65": [5.09, 1.6, 7.34], "O68": [1.55, 11.29, 7.02], "O69": [8.16, 10.21, 5.69], "O71": [9.92, 9.65, 0.95], "O72": [9.82, 8.32, 7.43], "O77": [9.53, 2.76, 3.94], "O78": [-0.29, 12.03, 4.89], "O79": [3.35, 1.23, 0.07], "O80": [10.98, 10.79, 6.95], "O83": [11.15, 4.8, 2.88], "O86": [2.28, 4.57, 4.22], "O87": [7.8, 8.58, 2.73], "O88": [8.22, 4.93, 10.11], "O90": [10.23, 2.82, 9.68], "O93": [0.83, 7.14, 4.14], "O94": [7.42, 1.84, 5.67], "O95": [-0.08, 3.64, 5.38], "O96": [2.35, 9.54, 10.56], "O98": [10.47, 6.82, 5.09], "O101": [7.67, 7.45, 5.8], "O102": [5.79, 8.91, 4.52], "O104": [0.2, 8.82, 6.73], "O105": [5.55, 5.75, 10.73], "O106": [0.37, 1.29, 7.31], "Zn108": [8.98, 11.41, 6.8]}}, {"charge": "−2", "unpaired_electrons": 0, "lowest_of_the_charges_tried_at_fermi_levels": "above 3.09 eV", "formation_energy_in_r2scan_ev": 8.02, "correction_included_in_hse06_ev": 1.11, "bonds_of_the_added_Zn": "O at 1.86, O at 1.91, O at 2.04, O at 2.08 Å", "unpaired_electrons_tried_in_either_method": [0], "starts": {"HSE06": 2, "r²SCAN": 9}, "largest_force_ev_per_angstrom": 0.02, "relaxed_positions_of_atoms_that_moved_over_0.15_angstrom": {"Ge1": [4.92, 0.47, 0.01], "Ge3": [-0.25, 3.43, 10.3], "Ge5": [4.47, 2.12, 8.73], "Ge6": [9.0, 8.28, 1.5], "Ge7": [0.03, -0.08, 6.32], "Ge9": [1.71, 3.24, 5.07], "Ge11": [1.54, 2.36, 7.9], "Ge12": [11.3, 9.11, 7.53], "Ge13": [0.54, 0.81, 3.29], "Ge17": [6.93, 1.36, 7.2], "Ge22": [1.63, 9.75, 6.56], "Ge26": [1.99, 1.73, 0.9], "Ge29": [11.24, 3.17, 3.52], "Ge30": [9.53, 1.83, 5.55], "Ge31": [6.28, 7.92, 3.22], "Ge32": [9.27, 6.98, 6.31], "Ge33": [11.47, 10.25, 1.49], "Ge34": [9.46, 1.92, 8.44], "O36": [11.88, 1.98, 2.46], "O37": [2.14, 3.34, 1.61], "O38": [2.42, 3.21, 6.66], "O41": [0.72, 3.55, 8.86], "O42": [-0.26, 9.63, 9.49], "O43": [9.97, 2.76, 6.96], "O44": [11.21, 11.84, 2.02], "O45": [1.83, 0.51, 2.08], "O48": [0.69, 1.89, -0.25], "O49": [5.28, 1.21, 10.01], "O50": [10.42, 0.34, 5.48], "O51": [2.11, 6.17, 6.53], "O52": [7.44, 7.39, 9.03], "O53": [8.1, 7.79, 0.1], "O54": [1.83, 1.72, 4.32], "O55": [-0.11, 5.01, 11.03], "O56": [7.71, 2.24, 8.49], "O57": [10.11, 7.09, 2.12], "O60": [4.86, 3.96, 1.69], "O61": [9.61, 0.23, 8.35], "O62": [2.83, 1.56, 8.76], "O64": [6.59, 11.92, 7.52], "O65": [5.24, 1.77, 7.2], "O68": [1.26, 11.35, 7.05], "O69": [8.17, 10.26, 5.8], "O71": [9.92, 9.63, 0.96], "O72": [9.83, 8.2, 7.45], "O73": [4.7, 3.85, 8.81], "O76": [2.13, 9.6, 4.89], "O77": [9.65, 2.71, 4.06], "O78": [-0.05, 11.96, 4.8], "O79": [3.43, 1.35, 0.0], "O80": [10.86, 10.7, 6.98], "O83": [11.15, 4.76, 2.82], "O87": [7.83, 8.56, 2.75], "O88": [8.23, 4.91, 10.1], "O90": [10.27, 2.8, 9.71], "O93": [0.87, 7.14, 4.13], "O94": [7.78, 1.54, 5.69], "O95": [0.02, 3.68, 5.32], "O96": [2.35, 9.46, 10.6], "O98": [10.48, 6.75, 5.06], "O101": [7.7, 7.46, 5.75], "O102": [5.84, 8.93, 4.55], "O104": [0.16, 8.78, 6.71], "O105": [5.55, 5.76, 10.69], "O106": [0.31, 1.33, 7.32], "Zn108": [8.97, 11.46, 6.97]}}]}